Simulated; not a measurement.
{"material": "amorphous Si₇₈Zr₂₂ oxynitride with 51% N", "family": "silicate glasses and oxynitrides", "design": {"base": "Si", "second": "Zr", "second_percent": 22, "third": null, "third_percent": 0, "fourth": null, "fourth_percent": 0, "nitrogen": 51}, "nominal_atomic_percent": {"N": 31.34, "O": 30.11, "Si": 30.07, "Zr": 8.48}, "method": "One cell of this glass, which learned potentials quenched from the melt and DFT then relaxed. One cell's values scatter about the glass's. Springs kept the hot anions from pairing. So fast a quench leaves more disorder than a real glass has, and the composition may really crystallise or unmix. VASP then calculated the cells in r²SCAN+rVV10 at one k-point, without spin. A cell counts as relaxed if no force is over 0.15 eV/Å. A learned potential proposes how the ions follow a strain or a field, and directions in which it slides are pinned. That can leave one cell's modulus a fifth too high. The moduli are Voigt's averages, an upper bound. Neighbours are counted within 1.32 times the cation's usual distance to its three nearest anions, and their means are over the cations. The mean bond length averages each kind of bond's median. The formation energy is from the elements' crystals and molecules, whose runs had their own cutoff and k-meshes, with no correction. The electrons' responses are plain r²SCAN's. The spectrum is of independent electrons on a finer mesh, with the empty bands raised by HSE06's shift. Tauc's line is fitted where α is 30,000 to 200,000 per cm, and no gap is given where it ends well below the cells' lowest transitions. The index is at 633 nm, from ε∞ in a finite field, with that spectrum's dispersion.", "check_against_measurements": {"summary": "Against measurements on dense films and bulk glasses of oxides and oxynitrides, this method's mean error, and its root-mean-square error in a change, were: density 1% low and 5% (45 cases); Young's modulus 18% low and 21% (29 cases); index 1% high and 3% (34 cases); dielectric constant κ 3% low and 37% (76 cases); Tauc gap 13% low and 23% (31 cases, and 1 with no value). Over amorphous materials of all sorts, they were 1% high and 2% for 50 bond lengths, and 1% high and 13% for 53 coordination numbers. No formation energy or thermal conductivity was compared.", "properties": {"density": {"bar": "met", "least_change_taken_as_resolved": "12%"}, "Young's modulus": {"bar": "missed, with an error in a change of 21% (23% among films), against a bar of 11% and 64% for predicting no change", "least_change_taken_as_resolved": "26%"}, "refractive index": {"bar": "missed, with an error in a change of 4.1% among films, against a bar of 3.5% and 19% for predicting no change", "least_change_taken_as_resolved": "7%"}, "dielectric constant κ": {"bar": "missed, with an error in a change of 37% (45% among films), against a bar of 15% and 90% for predicting no change", "least_change_taken_as_resolved": "45%"}, "Tauc gap": {"bar": "missed, with an error in a change of 23%, against a bar of 9% and 39% for predicting no change", "least_change_taken_as_resolved": "26%"}, "mean bond length": {"bar": "missed, with an error in a change of 2.7% among films, against a bar of 2% and 22% for predicting no change", "least_change_taken_as_resolved": "4%"}, "mean coordination number": {"bar": "missed, with an error in a change of 13% (15% among films), against a bar of 10% and 69% for predicting no change", "least_change_taken_as_resolved": "17%"}}}, "atoms_in_the_cell": {"N": 32, "O": 30, "Si": 30, "Zr": 9}, "density_g_per_cm3": 3.439, "youngs_modulus_gpa": 158.708, "mean_coordination": 4.359, "mean_bond_length_angstrom": 1.831, "formation_energy_ev_per_atom": -2.038, "static_dielectric_constant": 9.622, "refractive_index": 1.976, "tauc_gap_ev": 3.816, "bulk_modulus_gpa": 109.469, "shear_modulus_gpa": 63.061, "electronic_dielectric_constant": 3.767, "hse06_gap_between_levels_at_gamma_ev": 4.072, "failures": [], "structure_from_the_learned_potential": {"cubic_cell_side_angstrom": 10.806, "positions_angstrom": {"N": [[5.246, 6.077, 6.713], [2.237, 5.336, 8.198], [10.519, 0.895, 8.52], [3.136, 0.873, 2.585], [7.83, 4.093, 3.295], [3.28, 7.369, 0.29], [3.491, 10.521, 6.943], [6.719, 0.079, 2.554], [9.495, 1.751, 1.434], [5.632, 8.125, 1.769], [9.52, 10.043, 6.564], [6.648, 2.443, 0.772], [2.987, 1.922, 4.926], [5.562, 2.655, 3.898], [2.083, 0.331, 9.921], [1.021, 0.478, 6.211], [7.281, 3.663, 6.086], [4.101, 2.11, 0.3], [10.042, 8.056, 5.137], [8.827, 6.616, 2.449], [5.022, 8.451, 5.858], [2.08, 3.802, 2.839], [7.553, 7.937, 6.745], [5.913, 9.929, 8.048], [6.913, 6.808, 4.27], [7.919, 5.102, 8.324], [1.546, 2.989, 7.059], [2.546, 4.84, 5.377], [10.455, 4.653, 1.244], [2.183, 9.842, 4.498], [5.797, 2.238, 8.748], [9.36, 6.95, 10.473]], "O": [[10.554, 4.046, 8.591], [0.245, 5.937, 6.503], [9.115, 5.462, 5.09], [9.37, 10.716, 3.259], [2.8, 6.401, 2.875], [9.775, 2.158, 6.611], [4.422, 3.059, 6.444], [7.652, 9.557, 4.62], [2.203, 4.963, 0.38], [2.851, 8.92, 2.024], [0.627, 5.936, 3.94], [0.775, 10.485, 2.081], [6.808, 7.272, 9.351], [3.856, 7.7, 8.451], [4.466, 9.803, 10.677], [7.945, 1.606, 4.575], [2.262, 3.027, 9.464], [7.641, 5.044, 0.156], [1.273, 9.315, 8.287], [8.502, 9.08, 8.986], [7.268, 0.285, 9.941], [0.604, 1.742, 3.528], [10.542, 9.632, 10.372], [1.371, 2.402, 0.865], [5.464, 0.533, 5.551], [2.502, 7.328, 6.314], [7.691, 1.0, 7.479], [5.069, 4.442, 9.813], [0.638, 7.244, 1.435], [8.421, 9.194, 0.913]], "Si": [[4.783, 1.976, 5.186], [10.403, 6.456, 5.041], [8.078, 5.726, 3.7], [5.065, 10.027, 6.503], [6.282, 7.185, 5.78], [4.12, 7.368, 6.857], [1.889, 5.847, 6.645], [2.236, 7.32, 1.64], [9.226, 0.673, 7.349], [10.034, 6.333, 1.234], [8.664, 8.843, 5.781], [5.438, 2.816, 10.319], [2.21, 10.239, 2.848], [0.627, 10.49, 9.322], [2.09, 5.227, 3.753], [2.506, 1.855, 10.586], [2.176, 2.126, 3.269], [7.126, 8.531, 8.318], [9.236, 8.66, 10.393], [7.861, 0.203, 3.824], [7.96, 6.08, 9.774], [0.489, 1.698, 7.159], [7.174, 3.065, 4.482], [6.556, 0.739, 8.597], [2.538, 0.27, 5.599], [10.492, 0.846, 2.494], [1.338, 3.909, 8.501], [2.816, 3.292, 6.022], [4.334, 8.579, 0.908], [1.218, 3.997, 1.273]], "Zr": [[9.166, 4.306, 7.008], [3.377, 9.734, 8.951], [7.295, 8.306, 2.619], [7.96, 0.491, 0.911], [8.459, 3.646, 1.365], [5.183, 1.522, 2.08], [0.701, 9.267, 6.193], [3.474, 5.737, 9.869], [6.091, 4.221, 7.609]]}}, "structure_relaxed_by_dft": {"cubic_cell_side_angstrom": 10.776, "positions_angstrom": {"N": [[5.215, 6.057, 6.692], [2.222, 5.342, 8.193], [10.45, 0.907, 8.497], [3.128, 0.872, 2.584], [7.807, 4.075, 3.268], [3.239, 7.402, 0.251], [3.495, 10.5, 6.952], [6.701, 0.032, 2.547], [9.471, 1.733, 1.429], [5.604, 8.046, 1.733], [9.507, 10.03, 6.512], [6.637, 2.379, 0.761], [2.983, 1.92, 4.921], [5.559, 2.633, 3.878], [2.062, 0.34, 9.897], [1.025, 0.483, 6.219], [7.266, 3.662, 6.066], [4.092, 2.102, 0.311], [10.022, 8.023, 5.13], [8.802, 6.615, 2.448], [4.997, 8.433, 5.847], [2.092, 3.796, 2.839], [7.525, 7.894, 6.722], [5.924, 9.893, 8.046], [6.868, 6.791, 4.239], [7.891, 5.085, 8.3], [1.554, 2.988, 7.063], [2.556, 4.84, 5.376], [10.428, 4.642, 1.249], [2.187, 9.821, 4.503], [5.78, 2.218, 8.72], [9.338, 6.916, 10.445]], "O": [[10.516, 4.034, 8.589], [0.217, 5.871, 6.47], [9.059, 5.448, 5.061], [9.336, 10.657, 3.231], [2.799, 6.404, 2.862], [9.752, 2.179, 6.576], [4.428, 3.062, 6.434], [7.619, 9.519, 4.617], [2.209, 4.982, 0.409], [2.861, 8.899, 2.027], [0.626, 5.891, 3.925], [0.779, 10.442, 2.084], [6.773, 7.244, 9.339], [3.828, 7.693, 8.428], [4.479, 9.824, 10.671], [7.946, 1.596, 4.548], [2.267, 3.046, 9.468], [7.607, 5.021, 0.168], [1.252, 9.301, 8.271], [8.508, 9.011, 8.93], [7.436, 0.352, 9.82], [0.593, 1.734, 3.531], [10.498, 9.616, 10.368], [1.363, 2.396, 0.886], [5.46, 0.534, 5.56], [2.457, 7.323, 6.305], [7.637, 0.998, 7.352], [5.061, 4.421, 9.794], [0.623, 7.247, 1.447], [8.348, 9.144, 0.882]], "Si": [[4.782, 1.972, 5.174], [10.358, 6.421, 5.003], [8.03, 5.71, 3.67], [5.061, 9.997, 6.51], [6.249, 7.159, 5.753], [4.092, 7.35, 6.837], [1.861, 5.833, 6.637], [2.224, 7.309, 1.62], [9.181, 0.684, 7.295], [10.001, 6.319, 1.237], [8.642, 8.81, 5.772], [5.421, 2.792, 10.287], [2.215, 10.213, 2.856], [0.598, 10.476, 9.305], [2.11, 5.222, 3.751], [2.5, 1.852, 10.575], [2.164, 2.126, 3.26], [7.109, 8.492, 8.291], [9.207, 8.622, 10.357], [7.835, 0.186, 3.814], [7.932, 6.051, 9.748], [0.485, 1.705, 7.156], [7.162, 3.05, 4.462], [6.571, 0.743, 8.545], [2.543, 0.275, 5.612], [10.464, 0.831, 2.489], [1.333, 3.914, 8.502], [2.817, 3.289, 6.021], [4.313, 8.575, 0.905], [1.221, 3.997, 1.282]], "Zr": [[9.153, 4.31, 6.985], [3.365, 9.714, 8.951], [7.247, 8.305, 2.602], [7.946, 0.489, 0.885], [8.455, 3.635, 1.35], [5.167, 1.473, 2.079], [0.711, 9.229, 6.171], [3.474, 5.729, 9.849], [6.067, 4.211, 7.589]]}}, "run_times": ["melt and quench on the learned potential PET-MAD-S 1.6 (with VASP's single points, to correct its pressure), 6 runs (96 to 101 atoms): 3,036 to 6,690 s each on 4 vCPUs (AMD EPYC, Intel Xeon).", "r²SCAN+rVV10 relaxation in VASP, 6 runs (96 to 101 atoms): 175 to 497 s each on 16 vCPUs (AMD EPYC, Intel Xeon).", "r²SCAN response to a field in VASP, 4 runs (96 to 101 atoms): 1,186 to 2,096 s each on 16 vCPUs (AMD EPYC).", "r²SCAN+rVV10 force constants in VASP, 4 runs (96 to 101 atoms): 470 to 788 s each on 16 vCPUs (AMD EPYC).", "r²SCAN+rVV10 elastic constants in VASP, 6 runs (96 to 101 atoms): 699 to 1,052 s each on 16 vCPUs (AMD EPYC).", "HSE06 levels in VASP, 4 runs (96 to 101 atoms): 179 to 304 s each on 16 vCPUs (AMD EPYC).", "r²SCAN optical spectrum in VASP, 4 runs (96 to 101 atoms): 565 to 608 s each on 16 vCPUs (AMD EPYC, Intel Xeon)."]}